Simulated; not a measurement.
{"fragment": "HCHO", "formula": "CH2O", "face": "Ir(111)", "about": "Part of a network of reactions for the thermal atomic layer deposition of Ir on itself. The slab was cut from the crystal at rev-vdW-DF2's lattice (a = 3.859 Å), and is 11.1 Å thick, with its lowest 67% of atoms held. In rev-vdW-DF2's tests of this slab with Cl, CO and an adatom, a finer k-mesh than the energies' moved an energy of adsorption by up to 0.02 eV (1.0%), a wider cell (where the site was the same) by 0.05 eV (2.3%), and more held layers by 0.06 eV (2.9%), where the percentages are of those energies' mean size.", "method": "Plane-wave PAW DFT. rev-vdW-DF2 made the structures and vibrations, from starts that learned potentials proposed, and r²SCAN+rVV10, optB88-vdW and RPBE are single points on those structures. optB88-vdW is close kin to rev-vdW-DF2, so their agreement shows little, and RPBE has no dispersion, so it binds large fragments too weakly. A star marks what is adsorbed. Each fragment is alone in its cell on a clean face, where a film that grows is crowded and rough. Energies are electronic, with no zero-point energy unless they say so. The slab is Ir96, with its lowest 64 atoms held, in a cell of 1.03 nm² by 27.5 Å, with a dipole correction. Its k-mesh is 2×2 shifted for structures and 3×3 shifted for energies, which are extrapolated from a Gaussian smearing of 0.2 eV. Each energy had a search for lower electronic states. rev-vdW-DF2's also tested for a magnet, and the other methods have spin only where it found one. Free molecules and solids were relaxed in rev-vdW-DF2 too, in cells and meshes of their own, and each method has one cutoff for them and the slab. Atoms count as bonded within 1.22 times the sum of their covalent radii plus 0.1 Å, and hollows of different stacking aren't told apart. Wavenumbers are with the slab held still, so by the reduced mass the stretch of a bond to one of its atoms is too low, by up to about half where that atom is much the lighter.", "search": "The learned potential PET-MAD relaxed 40 starts, which were made by docking it at random sites. It then tried 16 changes to the lowest. Another learned potential relaxed 96 more starts. DFT relaxed 3 of the proposed structures.", "known_errors": ["Against 9 binding energies of H, O and small molecules on Ru, Rh and Ir, derived from measurements, the mean absolute error was 0.33 eV (29% of the mean size) in rev-vdW-DF2, 0.49 (43%) in r²SCAN+rVV10, 0.33 (29%) in optB88-vdW and 0.29 (25%) in RPBE. In rev-vdW-DF2, all of them were too strong. RPBE's error is mostly that of NH₃ and two alkanes, which it binds too weakly or not at all. In rev-vdW-DF2, 7 differences between them of over 0.2 eV (0.61 on average) were 25% off, and 100% had the right sign. So rev-vdW-DF2 missed our pass mark (0.2 eV and 25%, with differences under 50% off and 85% right in sign). Trends between faces are barely tested. No measured case had a halogen, a precursor or a large ligand, or was on Mo or a compound.", "A random 75 early fragments were searched again, about three times as hard and from another seed. In rev-vdW-DF2 that found a state over 0.1 eV lower (3% of a mean formation energy) in 6 of them, by at most 0.8 eV. The larger ones among them had had about 50 to 65 starts on PET-MAD, where later ones have 112."], "first_starts_that_became_something_else_on_PET-MAD": {"HCO* + H*": 12}, "adsorption_energy_eV": {"reaction": "HCHO(g) → HCHO*", "rev-vdW-DF2": -1.08, "r²SCAN+rVV10": -1.33, "optB88-vdW": -1.03, "RPBE": -0.27, "range": "1.06 eV, 114% of their mean size (0.30 eV without RPBE)", "signs": "agree"}, "formation_energy_eV": {"reaction": "CH4(g) + H2O(g) → HCHO* + 2 H2(g)", "rev-vdW-DF2": 1.26, "r²SCAN+rVV10": 1.28, "optB88-vdW": 1.23, "RPBE": 2.1, "range": "0.87 eV, 59% of their mean size (0.05 eV without RPBE)", "signs": "agree"}, "desorption": {"about": "Whole, by detailed balance with an ideal gas, assuming that every collision sticks with no barrier, on 15 sites a nm². It may react sooner. The adsorbate's atoms vibrate harmonically on a rigid slab, with imaginary modes and those under 50 cm⁻¹ raised to that, which understates the entropy of what is loosely bound.", "°C": [200, 300, 400], "rev-vdW-DF2_zero_point_change_on_adsorbing_eV": 0.1, "free_energy_of_adsorption_at_10_Pa_eV": {"rev-vdW-DF2": [0.26, 0.53, 0.79], "r²SCAN+rVV10": [0.01, 0.28, 0.54], "optB88-vdW": [0.31, 0.57, 0.84]}, "log10_rate_constant_per_s": {"rev-vdW-DF2": [7.0, 8.8, 10.0], "r²SCAN+rVV10": [4.3, 6.6, 8.1], "optB88-vdW": [7.5, 9.2, 10.4], "range": [3.2, 2.6, 2.3]}, "unbound_at_this_structure_or_too_weakly_bound_for_a_rate_in": ["RPBE"]}, "in_rev-vdW-DF2": {"bonded": "C to 1 Ir; O to 2 Ir", "bonds_to_the_slab_Å": {"C1–Ir(s)": [2.1], "O4–Ir(s)": [2.17, 2.18]}, "own_bonds_Å": {"C1–H2": 1.1, "C1–H3": 1.1, "C1–O4": 1.42}, "bader_charge_e": -0.45, "bader_charges_e": {"C1": 0.34, "H2": 0.05, "H3": 0.05, "O4": -0.88}, "work_function_eV": {"clean": 5.75, "with_it": 5.47}, "d_band_centre_of_the_bonded_atoms_when_clean_eV": -2.13, "largest_move_of_a_slab_atom_Å": 0.08, "wavenumbers_cm-1": "165 234 290 398 546 732 877 1124 1132 1403 2931 3008", "poses_and_their_eV_above_it_on_the_structures_mesh": [["C to 1 Ir; O to 2 Ir", 0.0], ["C to 1 Ir; O to 1 Ir", 0.1]], "structure_Å": "C1 0.00 0.00 2.01; H2 0.91 -0.27 2.56; H3 -0.91 -0.27 2.56; O4 0.00 1.40 1.73; Ir(s) 0.00 -0.79 0.07; Ir(s) -1.36 1.65 0.06; Ir(s) 1.36 1.65 0.05"}, "doubts": ["Some of these results are doubtful; see the notes after them."], "notes_on_the_results": {"doubts": ["In DFT 1 of its 3 starts didn't stay whole, and the lowest of those became HCO* + H*, so this minimum may be a high and short-lived one, whose energy is no guide to how strongly the face binds it."]}, "run_times": ["a search for a fragment's poses with the learned potential PET-MAD (100 atoms): 155 s on 16 vCPUs (AMD EPYC).", "relaxations with a learned potential, and not DFT (100 atoms): 9 s on one shared H100.", "rev-vdW-DF2 relaxation of a slab, 4 runs (96 to 100 atoms): 58 to 244 s each on 16 vCPUs (AMD EPYC).", "rev-vdW-DF2 single point on a slab, with a search for lower electronic states, 4 runs (96 to 100 atoms): 30 to 503 s each on 16 vCPUs (AMD EPYC).", "r²SCAN+rVV10 single point on a slab, with a search for lower electronic states, 2 runs (96 to 100 atoms): 206 to 216 s each on 16 vCPUs (AMD EPYC).", "optB88-vdW single point on a slab, with a search for lower electronic states, 2 runs (96 to 100 atoms): 52 to 98 s each on 16 vCPUs (AMD EPYC).", "RPBE single point on a slab, with a search for lower electronic states, 2 runs (96 to 100 atoms): 39 to 54 s each on 16 vCPUs (AMD EPYC).", "rev-vdW-DF2 force constants of an adsorbate by finite differences in the DFT code (100 atoms): 555 s on 16 vCPUs (AMD EPYC)."]}